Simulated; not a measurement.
{"property": "capture of carriers at a defect's level", "host": "monoclinic HfO₂", "formula": "HfO2", "space_group": "P2_1/c", "defect": "Ca on a site of Hf next to Nb on a site of Hf", "symbol": "Ca_Hf–Nb_Hf", "level": "(0/-1)", "series": ["Capture at the levels of Ca_Hf–Nb_Hf in monoclinic HfO₂", "Capture at the (0/-1) level of Ca_Hf in monoclinic HfO₂, alone and with a neighbouring defect", "Capture at the (0/-1) level of Nb_Hf in monoclinic HfO₂, alone and with a neighbouring defect"], "method": "Every value is calculated by DFT, and not measured, in our plane-wave PAW DFT code. Each is under its method's name: the screened hybrid HSE06; DD-r²SCAN, which is r²SCAN with a share of 1/ε∞ = 0.22 of unscreened exact exchange; the middle-range hybrid HISS; or plain r²SCAN, whose gap is too narrow. The cell has 144 sites, on r²SCAN's lattice, with one mean-value k-point and smooth cutoffs centred on 510 eV (HSE06 and HISS) and 540 eV (DD-r²SCAN and r²SCAN). Each charge's start came from a search of many sites, shapes and spins in r²SCAN and HSE06, on an earlier build. HSE06 relaxed those starts. To find two states that a downhill path joins, one charge's structure is then given the other charge and relaxed. Each method relaxed both states at those spins, and followed each along the line through the minima, with closed shells kept unpolarised. Lower electronic states were searched for at both minima's structures, and not at the other points. The points take a looser SCF tolerance than the default, which moved a test's energy by under 0.2 meV. Where the carrier leaves its orbital on the defect, the difference of the two curves is extended as a straight line. Levels have Kumagai and Oba's correction (Phys. Rev. B 89, 195205), and count from that method's own band edges. The ions beyond the cell are added, as a second vibration that a point charge displaces, to the relaxation energies, Huang–Rhys factors, light, barriers and cross-sections. Cross-sections follow Alkauskas, Yan and Van de Walle (Phys. Rev. B 90, 075202), on each method's anharmonic curves. All take HSE06's electron–phonon coupling with the bands within 26 meV of the edge, uncorrected for the cell's charge, and a point charge's Sommerfeld factor at HSE06's harmonic mean mass. That analysis is by our own code. There is no spin–orbit coupling, dispersion term, vibrational entropy or narrowing of the gap by vibrations.", "lab_check": {"result": "This kind missed most of the marks that were set before it was compared with measurements. Only its levels passed. The figures are HSE06's, mostly for Si, Ge and GaN, and no gate oxide or silicon nitride was checked.", "levels": "Passed in HSE06 and DD-r²SCAN, and missed in the other two. 55 of 57 were found, and missed by 0.13 eV on average (10% of the gap), and by up to 0.67. DD-r²SCAN's missed by 0.13, HISS's by 0.18 and r²SCAN's by 0.28. Differences within a host missed by 0.14 eV, which is 90% of their mean size, though those over 0.2 eV had the right sign in 93% of pairs. The only three in oxides (Ga₂O₃ and ZnO) were all about 0.4 eV too shallow (34 to 71% of their depth). HSE06's gaps of GaN and AlN are 8% too narrow, and the other hybrids' 5 to 16% too wide. Oxides' gaps may be further off.", "relaxation_energies": "Missed. 20 were too large by 0.17 eV on average (53% of the measured mean), as an offset and not a factor, and the other hybrids' were larger still. In GaN about 0.07 eV of that comes from how the measured ones are defined. Changes within a host were good to 28%, and those over 0.1 eV had the right sign in 96% of pairs. Ten phonon energies were 37% too low, largely as they leave out the ions beyond the cell.", "light": "Missed. All 16 energies were too low, by 0.45 eV on average (17%; DD-r²SCAN's missed by 12% and HISS's by 11%) and by up to 1.3 in ZnO, though changes over 0.2 eV within a host all had the right sign. Ten widths in GaN were within 11% on average, but their order was unreliable.", "cross_sections": "Missed badly. 30 of 44 got a value. The 16 that release under three times their relaxation energy were off by a median factor of 10, and by up to 10⁵. The other 14 were off by a median factor of about 6,000, and by up to 10¹⁰ or more, nearly all too low, as were all 7 at attractive centres.", "barriers": "Missed. The cross-sections' own had a value for only 11, which missed by 0.02 eV on average, or as much as their size. Of the 16 classical barriers on the curves, 8 were under 0.1 eV, and the rest were 0.12 to 2.3 eV. So a high barrier or a small cross-section here doesn't show that the real capture is slow."}, "known_error": "A random sample, of 69 levels of 25 defects, was repeated in HSE06 in a cell about twice as large, at one k-point. In gaps over 2 eV the levels moved by 0.3% of the gap on average, the relaxation energies by 1.5% of their mean and the barriers by 5% of theirs. In narrower gaps those were 1.3%, 7% and 27%, the last mostly in a few cases. Cross-sections typically moved under twofold, but at worst by over 10⁵ (in Ge). By the later, fuller set of those repeats, about one in nine distances between the minima, and one in seven Huang–Rhys factors, moved by 10% or more. Searching 26 crossings in all coordinates changed their barriers by about 20% of their mean, and lowered 5 by over 0.1 eV. In a small cell, VASP's HSE06 repeated 172 sums of the two relaxation energies to 0.3% of their mean in the wider gaps, and to 0.5% in the narrower. In one more it ended in another electronic state, and was 55% higher. A barrier that rests on an extended curve is rough. Searching 61 defects again, with three times the random moves, found a lower state at 7 of their 183 stable charges (4%).", "definitions": "Q is the mass-weighted distance along the straight line from the higher charge's minimum (x = 0) to the lower's (x = 1). A charge's relaxation energy is its energy at the other's structure above its own minimum. Its phonon energy is from the cell's curvature along Q about that minimum, and its Huang–Rhys factor counts the phonons in its relaxation. A barrier on the curves is the least classical energy at which the two states meet, with the carrier at its band's edge. Tunnelling or a crossing off the line can make a real activation energy far lower, and a repulsive centre's field adds to it. Marcus's is (released − λ)²/4λ, for the mean relaxation energy λ, where the two are within twofold. A capture is inverted if it releases more than the final charge's relaxation energy. Light's energies are vertical ones, between the level and that band's edge. They're given where they lie in the gap and both charges keep the carrier on the defect, and don't show that it glows. A width is at half height, for a Gaussian. It takes one vibration along the line for all those in the cell, and so is narrower than they would give wherever soft and stiff ones both take part. A cross-section is for direct capture by many phonons alone, into one final structure, and is the coefficient over √(3kT/m), with the density-of-states mass. It leaves out capture through excited or hydrogen-like states, other vibrations, Auger capture and light, so a real one can be far larger. The carrier is taken to be in its band, though many oxides trap holes by themselves. A host's atom between the sites, with an empty site beside it, has sometimes just swung aside by about 1 Å, with its bonds whole. A small v is a vacancy.", "notes_with_values_in_HSE06_unless_they_name_another_method": ["In this host HSE06 traps a hole with no defect, about 0.11 eV from its band's edge. So a defect binds one only by as much as its level is deeper than that.", "Some of these results are doubtful; see the notes after them."], "band_gap_eV": {"HSE06": 5.72, "DD-r²SCAN": 6.58, "HISS": 6.58, "r²SCAN": 4.59}, "level_above_valence_band_eV": {"HSE06": 0.71, "DD-r²SCAN": 1.21, "HISS": 1.27, "r²SCAN": 0.08}, "distance_between_the_minima_u½Å": {"HSE06": 3.13, "DD-r²SCAN": 3.22, "HISS": 3.27, "r²SCAN": 2.44}, "longest_move_of_an_atom_Å": {"HSE06": 0.17, "DD-r²SCAN": 0.17, "HISS": 0.18, "r²SCAN": 0.13}, "part_of_each_relaxation_energy_from_ions_beyond_the_cell_eV": 0.28, "states": [{"charge": 0, "net_spin_μB": 1, "structure_in_HSE06": "One Ca lies on a 7-fold site of Hf, with 7 O at 2.20 to 2.39 Å. One Nb lies on a 7-fold site of Hf, with 7 O at 1.86 to 2.31 Å. Those two atoms are 3.28 Å apart.", "relaxation_is_a_rough_one_from_an_extended_curve_in": "HSE06, DD-r²SCAN and r²SCAN", "relaxation_energy_eV": {"HSE06": 1.02, "DD-r²SCAN": 1.25, "HISS": 1.39, "r²SCAN": 0.7}, "phonon_energy_meV": {"HSE06": 28, "DD-r²SCAN": 29, "HISS": 30, "r²SCAN": 19}, "Huang_Rhys_factor": {"HSE06": 30.0, "DD-r²SCAN": 37.0, "HISS": 41.0, "r²SCAN": 25.0}}, {"charge": -1, "net_spin_μB": 0, "structure_in_HSE06": "One Ca lies on a 7-fold site of Hf, with 7 O at 2.19 to 2.39 Å. One Nb lies on a 7-fold site of Hf, with 7 O at 1.86 to 2.28 Å. Those two atoms are 3.27 Å apart.", "relaxation_energy_eV": {"HSE06": 1.32, "DD-r²SCAN": 1.4, "HISS": 1.47, "r²SCAN": 0.94}, "phonon_energy_meV": {"HSE06": 31, "DD-r²SCAN": 32, "HISS": 32, "r²SCAN": 31}, "Huang_Rhys_factor": {"HSE06": 37.0, "DD-r²SCAN": 39.0, "HISS": 40.0, "r²SCAN": 25.0}}], "electron_capture": {"reaction": "Ca_Hf–Nb_Hf(0) + e⁻ → Ca_Hf–Nb_Hf(-1)", "centre": "neutral", "energy_released_eV": {"HSE06": 5.01, "DD-r²SCAN": 5.37, "HISS": 5.31, "r²SCAN": 4.51}, "barrier_rests_on_an_extended_curve_in": "r²SCAN", "barrier_on_the_curves_eV": {"HSE06": "over 2.5", "DD-r²SCAN": "over 2.5", "HISS": "over 2.5"}, "Marcus's_barrier_eV": {"HSE06": "over 2.5", "DD-r²SCAN": "over 2.5", "HISS": "over 2.5", "r²SCAN": "over 2.5"}, "emitted_light_eV": {"HSE06": 3.69, "DD-r²SCAN": 3.97, "HISS": 3.83, "r²SCAN": 3.56}, "its_width_at_0_K_eV": {"HSE06": 0.55, "DD-r²SCAN": 0.55, "HISS": 0.56, "r²SCAN": 0.55}, "doubts_on_the_cross_section": "In HSE06 the capture releases over three times its relaxation energy, where one vibration gives far too little, and other routes usually take over.", "direct_multiphonon_cross_section_at_300_K_cm²": {"HSE06": "under 1e-24", "DD-r²SCAN": "under 1e-24", "HISS": "under 1e-24", "r²SCAN": "under 1e-24"}, "in_HSE06": {"coupling_eV_per_u½Å": 0.0053, "coupling_taken_at": "Ca_Hf–Nb_Hf(0)", "Sommerfeld_factor_at_300_K": 1.0}}, "hole_capture": {"reaction": "Ca_Hf–Nb_Hf(-1) + h⁺ → Ca_Hf–Nb_Hf(0)", "centre": "attractive", "energy_released_eV": {"HSE06": 0.71, "DD-r²SCAN": 1.21, "HISS": 1.27, "r²SCAN": 0.08}, "barrier_rests_on_an_extended_curve_in": "HSE06, DD-r²SCAN and r²SCAN", "barrier_on_the_curves_eV": {"HSE06": 0.03, "DD-r²SCAN": 0.0, "HISS": 0.0}, "Marcus's_barrier_eV": {"HSE06": 0.04, "DD-r²SCAN": 0.0, "HISS": 0.0, "r²SCAN": 0.17}, "absorbed_light_that_frees_the_carrier_eV": {"HSE06": 2.03, "DD-r²SCAN": 2.61, "HISS": 2.74, "r²SCAN": 1.02}, "doubts_on_the_cross_section": "A value over 1.4e-14 cm² passes what s-wave scattering allows at 300 K, so it only shows that the capture is very fast.", "direct_multiphonon_cross_section_at_300_K_cm²": {"HSE06": 4.1e-13, "DD-r²SCAN": 1.1e-12, "HISS": 1e-12, "r²SCAN": 3.3e-15}, "its_range_among_the_hybrids_in_decades": 0.4, "in_HSE06": {"coupling_eV_per_u½Å": 0.044, "coupling_taken_at": "Ca_Hf–Nb_Hf(0)", "Sommerfeld_factor_at_300_K": 15.0, "coefficient_at_300_K_cm³_per_s": 2.7e-06, "cross_section_cm²": {"150 K": 7.6e-13, "450 K": 2.9e-13}, "its_activation_energy_near_300_K_eV": -0.02}}, "agreement_between_methods": {"the_level_lies": {"in the gap's lower half": "HSE06, DD-r²SCAN, HISS and r²SCAN"}, "the_lower_barrier_on_the_curves_is": {"the hole's": "HSE06, DD-r²SCAN, HISS and r²SCAN"}, "the_electron's_capture_is": {"inverted": "HSE06, DD-r²SCAN, HISS and r²SCAN"}, "the_hole's_capture_is": {"not inverted": "HSE06, DD-r²SCAN, HISS and r²SCAN"}, "range_of_λ_among_the_hybrids_as_percent_of_its_mean": 20}, "atoms_in_HSE06": {"orbital_that_takes_the_carrier": "By Löwdin's projections at x = 0.5 and one k-point, which can make like atoms differ, it has 64% on O8 (mostly p), 10% on O14 (mostly p) and 6% on O13 (mostly p), and 5% on the half of the atoms that is furthest from the defect.", "bonds_and_near_distances_that_change_most_Å_from_0_to_-1": ["Hf1–O8 2.218 → 2.049", "Hf2–O8 2.095 → 1.958", "Hf2–O15 2.169 → 2.279", "Hf2–O17 2.086 → 2.192", "Hf1–O16 2.089 → 2.170", "O8–Ca1 2.268 → 2.193"], "columns": "atom | place at x = 0, in Å from the defect's middle | move to x = 1, in Å | moments at x = 0 and 1, in μB | Bader charges likewise", "nearest_atoms": ["Ca1 | -1.22 0.17 -1.08 | 0.05 0.05 -0.03 | 0.01 0.00 | 1.59 1.59", "Nb1 | 1.22 -0.17 1.08 | 0.00 0.00 0.00 | 0.00 0.00 | 2.92 2.92", "O1 | -0.28 0.92 0.98 | 0.00 -0.01 0.01 | 0.00 0.00 | -1.23 -1.23", "O2 | 0.14 -1.62 1.75 | -0.01 0.00 0.02 | 0.00 0.00 | -1.29 -1.29", "O3 | 0.75 -0.74 -0.72 | -0.02 -0.06 0.04 | 0.01 0.00 | -1.28 -1.27", "O4 | 1.95 1.27 2.45 | 0.00 0.02 0.01 | 0.00 0.00 | -1.37 -1.38", "O5 | 2.92 -1.24 0.17 | 0.02 0.00 -0.01 | 0.00 0.00 | -1.38 -1.39", "O6 | -1.92 -1.30 -2.60 | 0.01 0.01 -0.01 | 0.00 0.00 | -1.40 -1.40", "O7 | 2.38 -1.18 2.69 | 0.00 0.02 -0.01 | 0.00 0.00 | -1.38 -1.38", "O8 | 0.04 1.94 -1.76 | -0.02 -0.01 -0.07 | 0.78 0.00 | -0.83 -1.35", "O9 | -2.36 -1.37 0.16 | 0.01 0.01 -0.01 | 0.00 0.00 | -1.39 -1.39", "O10 | -2.79 1.47 0.00 | 0.00 0.01 0.00 | 0.00 0.00 | -1.41 -1.41", "O11 | 2.39 1.42 -0.10 | -0.02 -0.03 0.01 | 0.00 0.00 | -1.39 -1.40", "Hf1 | -0.77 2.49 -3.75 | 0.04 -0.05 0.08 | 0.01 0.00 | 2.77 2.76", "O13 | 0.42 0.94 -4.34 | 0.02 -0.01 -0.08 | 0.04 0.00 | -1.35 -1.36", "Hf2 | 1.86 2.94 -1.53 | -0.16 -0.06 -0.02 | 0.00 0.00 | 2.75 2.75", "O14 | 0.54 4.32 -0.82 | 0.05 0.13 -0.01 | 0.09 0.00 | -1.32 -1.36", "O15 | 2.88 3.94 0.10 | -0.02 -0.02 0.01 | 0.00 0.00 | -1.41 -1.41", "O16 | -1.40 3.93 -5.12 | 0.01 -0.01 0.01 | 0.00 0.00 | -1.41 -1.41", "O17 | 3.35 4.03 -2.51 | -0.03 -0.02 0.00 | 0.00 0.00 | -1.40 -1.42"]}, "curves_in_HSE06": {"columns": "x | Q in u½Å | the cell's energy in eV above its own minimum, of Ca_Hf–Nb_Hf(0) | of Ca_Hf–Nb_Hf(-1). Brackets mark a point that the curve leaves out, as one charge's electrons are changing their state there or before it, and a dash one that wasn't obtained.", "points": ["-1.67 | -5.23 | 2.601 | 6.681", "-1.23 | -3.84 | 1.400 | 4.755", "-0.81 | -2.52 | 0.602 | 3.202", "-0.40 | -1.25 | 0.146 | 1.971", "0.00 | 0.00 | 0.000 | 1.037", "0.25 | 0.78 | 0.055 | 0.595", "0.50 | 1.56 | 0.214 | 0.270", "0.75 | 2.35 | 0.440 | 0.069", "1.00 | 3.13 | (0.575) | 0.000", "1.36 | 4.25 | (0.726) | 0.151", "1.71 | 5.34 | (1.166) | 0.615", "2.05 | 6.42 | (1.940) | 1.418", "2.40 | 7.51 | (3.114) | 2.621"]}, "host_crystal": {"primitive_cell_Å": ["5.1136 0.0000 -0.0068", "0.0000 5.1816 0.0000", "-0.8647 0.0000 5.2237"], "supercell_matrix": [[-1, 2, -1], [1, 2, 1], [2, -1, -1]], "nearest_image_Å": 12.4, "means_over_directions_in_r²SCAN": {"optical_permittivity": 4.55, "static_permittivity": 17.6, "mean_longitudinal_optical_phonon_meV": 83}, "masses_of_one_band_and_valley_in_HSE06": {"electron": {"density_of_states": 1.6, "harmonic_mean": 1.3}, "hole": {"density_of_states": 3.1, "harmonic_mean": 2.7}}}, "notes_on_the_results": {"notes_with_values_in_HSE06_unless_they_name_another_method": ["Ca_Hf–Nb_Hf(0) is never the lowest charge (a negative U), by at least 0.26 eV: +1 and -1 are equal at 0.97 eV from the valence band's edge."]}, "run_times": ["HSE06 relaxation and search for lower electronic states in our DFT code, 3 runs (144 atoms): 31 to 44 s each on one H100.", "HSE06 in our DFT code: both charges' relaxations, the points of both curves, and the searches for lower electronic states (144 atoms): 268 s on one H100.", "HSE06 relaxation of the perfect supercell, and band edges in the primitive cell, in our DFT code (144 atoms): 19 s on one H200.", "HSE06 electron–phonon couplings with the band edges in our DFT code (144 atoms): 133 s on one H100.", "DD-r²SCAN in our DFT code: both charges' relaxations, the points of both curves, and the searches for lower electronic states (144 atoms): 303 s on one H100.", "DD-r²SCAN relaxation of the perfect supercell, and band edges in the primitive cell, in our DFT code (144 atoms): 17 s on one H200.", "HISS in our DFT code: both charges' relaxations, the points of both curves, and the searches for lower electronic states (144 atoms): 305 s on one H100.", "HISS relaxation of the perfect supercell, and band edges in the primitive cell, in our DFT code (144 atoms): 49 s on one H200.", "r²SCAN in our DFT code: both charges' relaxations, the points of both curves, and the searches for lower electronic states (144 atoms): 1,514 s on 32 vCPUs (AMD EPYC 9755).", "r²SCAN relaxation of the perfect supercell, and band edges in the primitive cell, in our DFT code (144 atoms): 20 s on 32 vCPUs (AMD EPYC)."]}